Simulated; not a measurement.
{"formula": "Bi2CoSnO6", "space_group": "P2_1/c", "property": "orbital make-up of the electronic states", "method": {"name": "r²SCAN+U (U = 2.3 eV on Co), with Löwdin's projections of the states", "program": "our DFT code", "known_error": "In our tests on eleven compounds of Cr to Ni, VASP's U, which acts on other orbitals than our DFT code's, gave the d states 1 to 9 points more of the valence edge, in one made the lowest empty state another band's, and moved the d states' centre up by up to 0.4 eV and the anion's p down by up to 0.6 in the five where those were compared, while another choice of orbitals often changes a share by 10 to 60% of itself."}, "notes": ["Our DFT code projects the states on free atoms' orbitals, made orthogonal by Löwdin's method, and our own script averages over energy, so counts and shares are approximate.", "A shell's centre is the mean energy of the middle 80% of its filled states, over all its element's atoms, and its marks are the means around their 10% and 90% points. Its count includes its share of the bonds, so a formally empty shell has one too.", "What a shell has below the lowest energy that is counted, as in the 2s bands of N, O and F, is left out, so its count can be short.", "Energies are from the valence-band top, and states are counted down to −12 eV, or −17 for Bi 6s and Sn 5s. A shell may have gaps between its marks, so its centre is a mean and needn't be a level. Weight in a distant band can pull a mark far out, and the centre too.", "The U lowers the filled states of the shell that it acts on and raises the empty ones, so these figures depend on its size.", "The shares of the highest filled and the lowest empty state are means over any states that are degenerate with them. Those within 0.3 eV can differ, since a flatter band nearby can outweigh that state.", "The rest of the states lies in shells that aren't named, such as most elements' outer s, or in no orbital, as between the atoms. Most metals' empty p shells aren't projected on, so their neighbours' counts and shares take in part of that weight.", "These states are calculated without spin–orbit coupling, which would split Bi 6p and Sn 5p.", "The remaining notes are on the crystal's structure and ground state.", "In our tests on oxides, the gap in r²SCAN with a U missed measured ones by 0.5 eV on average, and was about as often too wide as too narrow.", "With spin–orbit coupling a gap in r²SCAN+U is usually too narrow, so it needn't be nearer the real one than the gap without.", "r²SCAN+U can choose the wrong magnetic order, or give one to a crystal that really has none."], "caution": "The crystal's structure or ground state is in some doubt; see the notes after the results.", "values": {"filled_shells": {"Bi 6s": {"electrons_per_atom": 1.8, "centre_eV": -8.41, "lower_mark_eV": -10.0, "upper_mark_eV": -0.6}, "Bi 6p": {"electrons_per_atom": 1.3, "centre_eV": -3.98, "lower_mark_eV": -5.5, "upper_mark_eV": -1.9}, "Co 3d": {"electrons_per_atom": 7.2, "centre_eV": -2.72, "lower_mark_eV": -5.2, "upper_mark_eV": -0.5}, "Sn 5s": {"electrons_per_atom": 0.6, "centre_eV": -7.02, "lower_mark_eV": -7.6, "upper_mark_eV": -4.9}, "Sn 5p": {"electrons_per_atom": 0.9, "centre_eV": -4.64, "lower_mark_eV": -6.6, "upper_mark_eV": -2.3}, "O 2p": {"electrons_per_atom": 5.1, "centre_eV": -2.92, "lower_mark_eV": -5.8, "upper_mark_eV": -0.8}}, "shares_within_0.3_eV_of_the_valence_band_top_percent": {"O 2p": 60, "Co 3d": 25, "Bi 6s": 11, "Bi 6p": 2, "the rest": 2}, "shares_within_0.3_eV_of_the_conduction_band_bottom_percent": {"Co 3d": 66, "Bi 6p": 17, "O 2p": 7, "Sn 5s": 3, "Sn 5p": 1, "the rest": 6}, "shares_of_the_highest_filled_state_percent": {"O 2p": 61, "Co 3d": 22, "Bi 6s": 14, "Bi 6p": 1, "the rest": 2}, "shares_of_the_lowest_empty_state_percent": {"Co 3d": 45, "Bi 6p": 25, "O 2p": 9, "Sn 5s": 9, "the rest": 11}}, "structure": {"cell": {"a": 5.52, "b": 5.895, "c": 9.603, "beta": 124.59}, "sites": [["Bi", "4e", 0.2408, 0.0475, 0.751], ["Co", "2a", 0, 0, 0], ["Sn", "2d", 0.5, 0, 0.5], ["O", "4e", 0.1361, 0.1825, 0.4506], ["O", "4e", 0.2743, 0.696, 0.4475], ["O", "4e", 0.3668, 0.0367, 0.2507]], "relaxed_in": "r²SCAN+U (U = 2.3 eV on Co)", "starting_structure": "a calculated one from the Alexandria database"}, "ground_state": {"method": "r²SCAN+U", "program": "our DFT code", "energy_above_hull_meV_per_atom": 50, "magnetic_order": "antiferromagnetic"}, "notes_on_the_results": {"notes": ["The remaining notes are on the crystal's structure and ground state.", "The electrons with a U may settle in several states, and this is the lowest that a search found in this cell.", "The ground state's band edges weren't searched for again with spin–orbit coupling, so its gap with that may be too wide."]}, "run_times": {"this_property": ["Our DFT code, r²SCAN+U single point with density of states (40 atoms, 36 k-points, 7×7×7 k-mesh for the density of states, spin-polarised): 3.9 min on 16 vCPUs (AMD EPYC)."]}}